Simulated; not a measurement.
{"formula": "Na2Ca3B5O8(SO4)2(OH)2Cl", "space_group": "C2/c", "property": "doping limits", "method": {"name": "r²SCAN supercells of the charged native defects, at one k-point, corrected for their size, and set against HSE06's band edges", "program": "VASP 6.6.1, with our DFT code for the band edges and the permittivity, and pydefect 0.10.1 for the correction", "known_error": "Where two crystals' limits differed by 0.75 eV or more, the one with the lower value had reached the higher measured carrier density in 26 of 26 p-type pairs, mostly against three oxides, and 36 of 47 n-type ones, and in wide gaps the limits can be too hopeful by 0.7 eV or more."}, "notes": ["A limit is the Fermi level at which the first of these native defects costs nothing, and says nothing of whether a dopant dissolves or is shallow. The growth may be as rich in Cl as the element is at 0 K, and isn't limited by the hot gas.", "The remaining notes are on the crystal's structure and ground state.", "The gap in r²SCAN is typically 20 to 30% too narrow, by our tests."], "structure": {"cell": {"a": 10.088, "b": 7.825, "c": 18.704, "beta": 92.82}, "sites": [["Na", "8f", 0.157, 0.2775, 0.0764], ["Ca", "4e", 0, 0.3928, 0.25], ["Ca", "8f", 0.0879, 0.2595, 0.5975], ["H", "8f", 0.1523, 0.0551, 0.423], ["B", "4e", 0, 0.8067, 0.25], ["B", "8f", 0.1658, 0.0137, 0.8175], ["B", "8f", 0.2397, 0.2694, 0.7496], ["S", "8f", 0.1376, 0.477, 0.4223], ["Cl", "4a", 0, 0, 0], ["O", "8f", 0.0128, 0.4548, 0.3759], ["O", "8f", 0.0397, 0.1017, 0.8151], ["O", "8f", 0.1105, 0.3114, 0.7297], ["O", "8f", 0.1352, 0.345, 0.9499], ["O", "8f", 0.1383, 0.3542, 0.4809], ["O", "8f", 0.154, 0.1425, 0.2725], ["O", "8f", 0.22, 0.0338, 0.3891], ["O", "8f", 0.2291, 0.3709, 0.2096], ["O", "8f", 0.2471, 0.0446, 0.6223]], "relaxed_in": "r²SCAN", "starting_structure": "a calculated one from the Materials Project"}, "values": {"host_band_gap_eV": 7.51, "p_type_limit_above_valence_band_eV": null, "n_type_limit_below_conduction_band_eV": null, "growth_for_these_limits": "the best for each doping"}, "ground_state": {"method": "r²SCAN", "program": "our DFT code", "energy_above_hull_meV_per_atom": 0, "magnetic_order": "none"}, "notes_on_the_results": {"notes": ["The limits are from vacancies of Na, Ca, H, B, S, Cl and O; the vacancy of a whole SO₄ ion; interstitial Na, Ca, H, B, S, Cl and O; the antisites O on Na, O on Ca, O on H, O on B, O on S, Cl on O, Cl on Na, Cl on Ca, Cl on H, Cl on B, Cl on S, Na on O, Na on Cl, Ca on O, Ca on Cl, Ca on Na, H on O, B on O, B on Cl, B on H, S on O, S on Cl, S on H, S on B, O on Cl, Na on Ca, H on Ca, H on B, H on S and B on S. Of the sites of O, only three were calculated. Net charges are in brackets, with any spin. With its electrons paired, each is taken at its usual charges, or, if it has none, at growing charges of both signs, up to one that is too great for it, and beyond 4 only as far as its ions' full charges lead. Unpaired electrons are tried where one of those states has a level for them. A listed state needn't be the defect's stable one anywhere in the gap, and at a high charge may include carriers that the host traps beside it. No molecular ion was calculated as an interstitial. The supercell has 198 atoms, and its images lie 10.1 Å apart. There, at one mean-value k-point, away from Γ, VASP relaxed 396 defect structures with PBEsol, and then, with r²SCAN, each defect's best at each charge that it held. A relaxation stops, often at its first step in the second functional, once it is predicted to gain under 4 meV more in the first or 8 meV in the second, and that gain is counted. One that runs out of steps may have up to 50 meV left. The size correction (after Kumagai and Oba) uses a static permittivity of 6.8 to 7.9 by axis.", "Aligned by the mean electrostatic potential, HSE06's valence-band top lies 0.85 eV below r²SCAN's, and its conduction-band bottom 0.30 eV above r²SCAN's, whose gap is 6.36 eV with the supercell's settings. HSE06 can make a gap this wide too narrow, and both limits too hopeful. In our tests the limits were up to 0.7 eV too hopeful in main-group oxides and nitrides, and the gaps fell shortest in salts, while those of titanates and a tantalate were about right. The chemical potentials are bounded by the crystal's competing phases, calculated in our DFT code with r²SCAN at 0 K, and by H₂ and O₂ at 1000 K and 1 bar, with free energies from CODATA and the NIST-JANAF tables. Any lower form of its own formula is ignored.", "p-type limit: not settled, since a calculation gave no energy for S on B (3+), which might pin first. The structures that did settle put it at 2.07 eV or more, counted from the valence-band top into the gap. With the Fermi level at that value, the Cl vacancy (+) and interstitial H (+) cost nothing. This is with chemical potentials, counted from the elements at 0 K, of −3.00 eV for Na, −6.57 eV for Ca, −1.08 eV for H, −4.86 eV for B, −3.38 eV for S, −1.19 eV for Cl and −1.10 eV for O, in equilibrium with O₂ gas at 1000 K and 1 bar, solid NaCl from the Materials Project, solid CaSO₄ from the Materials Project, solid Ca₂B₈O₁₃(OH)₂ from the Materials Project, solid Na₂Ca(SO₄)₂ from the Materials Project and solid Na₂SO₄ from the Materials Project.", "In that growth, with the Fermi level at the valence-band top, the formation energies, in the order in which the donors would pin it, are −2.07 eV for the Cl vacancy (+), −2.07 eV for interstitial H (+), −1.96 eV for Ca on Na (+), −1.69 eV for interstitial Na (+), −2.67 eV for Na on Cl (2+), −2.62 eV for the O vacancy (2+), −2.48 eV for interstitial Ca (2+), −3.43 eV for Na on O (3+), −2.28 eV for the SO₄ vacancy (2+), −1.85 eV for B on H (2+), −3.69 eV for Ca on O (4+), −2.67 eV for Ca on Cl (3+), −2.22 eV for B on Cl (4+), −1.53 eV for interstitial B (3+), −0.63 eV for Ca on O (2+), −0.61 eV for Na on O (2+, spin 1/2), −0.63 eV for B on O (4+, spin 1/2), −0.18 eV for B on O (3+), 0.09 eV for interstitial S (4+), 0.25 eV for B on Cl (3+, spin 1/2), 0.10 eV for Cl on O (+), 0.58 eV for Ca on O (3+, spin 1/2), 0.73 eV for S on H (3+), 0.99 eV for interstitial S (3+, spin 1/2), 0.41 eV for Na on O (+), 0.52 eV for H on O (+), 1.25 eV for interstitial B (2+, spin 1/2), 1.35 eV for Cl on H (2+), 2.07 eV for S on Cl (3+), 1.50 eV for S on Cl (2+, spin 1/2), 1.77 eV for Cl on B (2+), 1.86 eV for Ca on Cl (2+, spin 1/2), 1.01 eV for interstitial Cl (+), 2.28 eV for S on H (2+, spin 1/2), 2.85 eV for S on O (2+), 3.15 eV for B on Cl (2+), 3.24 eV for B on O (2+, spin 1/2), 1.84 eV for O on H (+), 4.16 eV for O on Ca (2+, spin 1), 2.09 eV for Cl on H (+, spin 1/2), 2.24 eV for B on H (+, spin 1/2), 2.25 eV for the SO₄ vacancy (+, spin 1/2), 2.25 eV for Na on Cl (+, spin 1/2), 4.61 eV for Cl on Ca (2+, spin 1/2), 2.45 eV for the O vacancy (+, spin 1/2), 2.94 eV for Cl on Na (+, spin 1/2), 3.12 eV for Cl on S (+), 3.22 eV for interstitial Ca (+, spin 1/2), 3.25 eV for S on Cl (+), 3.78 eV for Cl on B (+, spin 1/2), 3.96 eV for O on Na (+), 4.29 eV for O on B (+), 4.50 eV for S on O (+, spin 1/2), 4.88 eV for Cl on Ca (+, spin 1), 4.95 eV for Ca on O (+, spin 1/2), 7.99 eV for B on Cl (+, spin 1/2) and 8.13 eV for B on O (+). Where a defect costs more at a greater charge, by these energies it never takes that charge with the Fermi level in the gap. For O on Ca (+), O on B (3+), Ca on Cl (+), a lower form of Ca on Cl (3+), a lower form of B on O (+), a lower form of B on O (3+) and B on O (5+) there is only a rough estimate from PBEsol, by which each would pin the Fermi level later. Around the Cl vacancy (+), its 2 nearest H (at first 2.20 Å away) move about 0.25 Å outwards.", "n-type limit: not settled, since a calculation gave no energy for the B vacancy (3−), interstitial O (2−), H on S (5−) and B on S (3−), which might pin first. The structures that did settle put it at 3.89 eV or more, counted from the conduction-band bottom into the gap. With the Fermi level at that value, Na on Ca (−) costs nothing. This is with chemical potentials, counted from the elements at 0 K, of −2.48 eV for Na, −5.53 eV for Ca, −0.71 eV for H, −3.77 eV for B, −1.33 eV for S, −1.71 eV for Cl and −1.87 eV for O, in equilibrium with H₂ gas at 1000 K and 1 bar, solid NaCl from the Materials Project, solid CaSO₄ from the Materials Project, solid CaB₃O₅(OH) from the Materials Project, solid Na₂Ca(SO₄)₂ from the Materials Project, solid Ca₂B₆O₁₁ from the Materials Project and solid Na₂SO₄ from the Materials Project.", "In that growth, with the Fermi level at the conduction-band bottom, the formation energies, in the order in which the acceptors would pin it, are −3.89 eV for Na on Ca (−), −3.43 eV for the Na vacancy (−), −6.00 eV for the Ca vacancy (2−), −2.63 eV for the H vacancy (−), −5.10 eV for Cl on Na (2−), −2.50 eV for H on Ca (−), −4.88 eV for H on B (2−), −6.08 eV for Cl on Ca (3−), −2.01 eV for O on Cl (−), −5.82 eV for O on Na (3−), −3.87 eV for Cl on H (2−), −7.39 eV for Cl on B (4−), −1.69 eV for interstitial Cl (−), −3.34 eV for O on Na (2−, spin 1/2), −4.96 eV for O on Ca (3−, spin 1/2), −1.50 eV for S on Cl (−), −4.15 eV for Cl on B (3−, spin 1/2), −3.68 eV for O on B (3−), −2.33 eV for Cl on Ca (2−, spin 1/2), −5.08 eV for O on S (5−, spin 1/2), −2.01 eV for S on O (2−), −1.91 eV for O on Ca (2−), −0.93 eV for interstitial H (−), −4.41 eV for Cl on S (5−), −3.28 eV for O on S (4−), −0.78 eV for H on B (−, spin 1/2), −3.06 eV for Cl on S (4−, spin 1/2), −0.98 eV for Cl on B (2−), −0.47 eV for Cl on Na (−, spin 1/2), −0.61 eV for O on B (2−, spin 1/2), −0.66 eV for O on S (3−, spin 1/2), −0.13 eV for O on Na (−), 0.39 eV for Cl on S (3−), 0.27 eV for O on H (−), 0.28 eV for Cl on H (−, spin 1/2), 0.61 eV for the Ca vacancy (−, spin 1/2), 2.28 eV for B on O (3−), 3.56 eV for B on Cl (4−), 1.00 eV for S on O (−, spin 1/2), 3.22 eV for B on Cl (3−, spin 1/2), 3.73 eV for Na on O (3−), 2.71 eV for O on S (2−), 3.11 eV for Cl on S (2−, spin 1/2), 3.22 eV for Na on Cl (2−), 7.03 eV for Ca on O (4−), 1.81 eV for Cl on Ca (−), 3.73 eV for B on O (2−, spin 1/2), 3.90 eV for B on Cl (2−), 6.13 eV for Ca on O (3−, spin 1/2), 2.11 eV for the Cl vacancy (−), 4.27 eV for Na on O (2−, spin 1/2), 3.08 eV for O on B (−), 3.13 eV for Cl on B (−, spin 1/2), 3.14 eV for O on Ca (−, spin 1/2), 6.41 eV for Ca on O (2−), 3.90 eV for Na on Cl (−, spin 1/2), 4.12 eV for B on Cl (−, spin 1/2), 4.16 eV for Na on O (−), 5.31 eV for Cl on S (−), 6.63 eV for Ca on O (−, spin 1/2), 6.64 eV for B on O (−), 7.00 eV for O on S (−, spin 1/2) and 7.01 eV for Ca on Cl (−). Where a defect costs more at a greater charge, by these energies it never takes that charge with the Fermi level in the gap. For the S vacancy (6−), O on Ca (4−), O on H (3−), O on B (5−), a lower form of O on S (4−), O on S (6−), a lower form of Cl on Ca (3−), Cl on S (7−), a lower form of Ca on O (4−), Ca on Cl (3−) and a lower form of B on Cl (2−) there is only a rough estimate from PBEsol, by which each would pin the Fermi level later. Na on Ca (−) has 8 O at 2.46 to 2.66 Å and 2 B at 2.90 Å, where Ca had 8 O at 2.40 to 2.61 Å and 2 B at 2.92 Å.", "Interstitial Cl (2+), interstitial S (6+), interstitial S (5+), O on Na (3+), O on Na (2+), O on Ca (4+), O on Ca (3+), O on H (3+), O on H (2+), O on S (2+), O on S (+), Cl on Na (2+), Cl on Ca (3+), Cl on H (4+), Cl on H (3+), Cl on B (4+), Cl on B (3+), Cl on S (3+), Cl on S (2+), Na on Cl (4+), Na on Cl (3+), S on O (4+), S on O (3+), S on Cl (5+), S on Cl (4+), S on H (5+) and S on H (4+) are left out, since each doesn't hold that charge here, and takes electrons from the valence band or from distant atoms. O on S (8−), O on S (7−), Cl on Na (4−), Cl on Na (3−), Cl on H (4−), Cl on H (3−), Na on Cl (4−), Na on Cl (3−), S on O (4−), S on O (3−), S on Cl (3−) and S on Cl (2−) are left out, since each doesn't hold that charge here, and gives electrons to the conduction band or to distant atoms. Whether a defect holds a charge was tested only in PBEsol or r²SCAN, so a state that is left out might be held with the Fermi level between r²SCAN's band edge and HSE06's. One of the runs for each of O on Na (+), O on Ca (2+, spin 1), O on B (+), O on B (3+), O on S (2+), Cl on B (2+), Cl on B (4+), O on Na (3−), O on Ca (4−), O on H (−), O on B (3−), O on B (5−), Cl on Ca (−), Cl on B (2−), Cl on B (4−), Cl on S (3−) and Cl on S (7−) gave no usable energy, so a cheaper form may have been missed. A hole or an electron in a wide orbital that is made of a band's own states is taken to move with that band's edge from r²SCAN to HSE06. The formation energies above include that change, which is 0.85 eV for Cl on Ca (2+, spin 1/2) and 0.85 eV for the Ca vacancy (−, spin 1/2)."]}, "run_times": {"this_property": ["Our DFT code, r²SCAN single point (66 atoms, 16 k-points): 10 s on 16 vCPUs (AMD EPYC).", "Our DFT code, HSE06 single point with band energies (66 atoms, 9 k-points, bands at 1 k-point): 3.3 min on 16 vCPUs (AMD EPYC).", "Our DFT code, r²SCAN single point with band energies (66 atoms, 30 k-points, bands at 4 k-points): 13 s on 16 vCPUs (AMD EPYC).", "Our DFT code, r²SCAN DFPT Γ-point phonons, permittivity and Born charges with their ground state (66 atoms, 16 k-points, further k-points of its own for the field's response): 4.1 min on 16 vCPUs (AMD EPYC).", "pydefect, finite-size charge corrections, 490 runs: 2 to 6 s each on 4 vCPUs, summing to 27 min.", "Our DFT code, r²SCAN DFPT permittivity and Born charges with their ground state (66 atoms, 16 k-points, further k-points of its own for the field's response): 95 s on 16 vCPUs (Intel Xeon).", "Our DFT code, RPA@r²SCAN dielectric matrix at one q-point with its ground state (66 atoms, 2 k-points, 3,076 empty bands, 100 eV screening cutoff): 4.9 min on 16 vCPUs (Intel Xeon).", "Our DFT code, DD-RSH-CAM single point (66 atoms, 9 k-points): 6.3 min on 16 vCPUs (Intel Xeon).", "Our DFT code, DD-RSH-CAM's screened stand-in single point with band energies (66 atoms, 9 k-points, bands at 1 k-point): 5.8 min on 16 vCPUs (Intel Xeon).", "Its runs, timed or not, include those on the perfect crystal, and any on an element, but not those behind its hull of competing phases."]}}